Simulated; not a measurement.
{"formula": "La3MgZn4", "space_group": "R-3m", "property": "optical response and colour of a metal", "method": {"name": "r²SCAN", "program": "dft", "known_error": "In our tests on 21 metals, its reflectance near 633 nm missed the measured one by 4 percentage points in the median, but by 19 to 28 in copper, TiN and AuAl₂, and in an earlier test by 38 in VN."}, "notes": ["The spectrum is that of independent particles, without local fields or spin–orbit coupling. The free electrons' damping isn't calculated, but taken as 0.1 eV. The transitions between bands are smeared by 0.1 eV, and their lifetimes, which would smooth peaks and dips, are left out.", "A reflectance is a flat surface's at normal incidence, and the colour is that of its mirror reflection in daylight. They and ε are means over polarisations. The film is free-standing and has that mean ε, and the sunlight is AM1.5G. The sphere is far smaller than the wavelength, and a value for a range is a mean over photon energy.", "r²SCAN misplaces the f levels of La, so the transitions from or to them are unreliable.", "The lowest plasmon is taken as the first energy at which ε₁ rises through zero with an ε₂ under 2, or under 5 if that zero is sharp. The strongest peak of energy loss can lie far higher. Over 8 eV ε₁ often grazes zero, so the plasmon can be many eV wide, and another zero could have counted. Its energy hasn't been tested against measurement."], "values": {"unscreened_plasma_energy_of_free_electrons_eV": 3.13, "least_unscreened_plasma_energy_over_polarisations_eV": 2.95, "polarisation_of_plasmon_and_onset": "along c", "lowest_plasmon_eV": 11.99, "interband_onset_eV": null, "reflectance_percent": {"450 nm": 61, "550 nm": 67, "633 nm": 65, "650 nm": 64}, "permittivity_at_633_nm": {"ε1": -9.7, "ε2": 26}, "interband_ε2": {"0.5 eV": 81, "0.75 eV": 47, "1 eV": 39, "1.25 eV": 27, "1.5 eV": 31, "2 eV": 25, "3 eV": 8.2, "5 eV": 6.6}, "plasmonic_quality_−ε1/ε2_at_633_nm": 0.37, "colour_CIELAB": {"L*": 85, "a*": -2, "b*": 5, "C*": 6}, "sunlight_absorbed_by_an_opaque_piece_percent": 36, "daylight_through_a_10_nm_film_percent": 23, "width_of_hyperbolic_range_eV": 0.0, "absorption_of_a_small_sphere_in_water_um2_per_um3": {"400 to 700 nm": 20, "700 to 1350 nm": 4.6}, "mean_interband_ε2_from_800_to_2500_nm": 41}, "structure": {"cell": {"a": 5.125, "c": 25.925}, "sites": [["La", "3a", 0, 0, 0], ["La", "6c", 0, 0, 0.2435], ["Mg", "3b", 0, 0, 0.5], ["Zn", "6c", 0, 0, 0.1263], ["Zn", "6c", 0, 0, 0.3775]], "relaxed_in": "r²SCAN", "starting_structure": "a calculated one from the Alexandria database"}, "ground_state": {"method": "r²SCAN", "program": "dft", "energy_above_hull_meV_per_atom": 53, "magnetic_order": "none"}, "notes_on_the_results": {"notes": ["The free electrons' plasma energy is 3.13 eV (3.0 across c and 3.5 along c). The plasmon is given for light polarised along c, where the crystal conducts best. With the transitions between bands, the lowest plasmon lies at 11.99 eV, where that polarisation's ε₁ rises through zero and ε₂, with the free electrons' part, is 0.34.", "For light polarised along c, the ε₂ of the transitions between bands is already over 1 at 0.3 eV, the lowest energy that is looked at, so no onset is given. A clear window, in which it stays under 1 just above the plasmon, is looked for only where the plasmon lies under 5 eV.", "At 633 nm, depending on the polarisation, it reflects 64% across c and 68% along c, a contrast of 4 points.", "The absorption of a small sphere of it in water has no strong, clear peak between 0.5 and 5 eV, but rises to 79 μm² per μm³ by 5 eV. The sphere's plasmon needs ε₁ near −3.5 and a small ε₂.", "From 1.23 eV to 1.51 eV, ε₁ is negative for one polarisation and positive for another. But to count as hyperbolic it has to be larger in size than ε₂ in both, and no such range is 0.05 eV wide. Within that stretch it comes nearest at 1.32 eV, where ε is 4.1 + 28i across c and −9.5 + 28i along c."]}, "run_times": {"this_property": ["r²SCAN single point with independent-particle optics (8 atoms, 338 k-points, 169-point k-mesh for the optics, 137 bands, k·p interpolation between the k-points): 56 s on 4 vCPUs (AMD EPYC)."]}}